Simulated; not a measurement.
{"formula": "AgGaSeS", "space_group": "I2_12_12_1", "property": "Seebeck coefficient against doping and temperature", "of": {"carriers": "holes"}, "method": {"name": "Boltzmann equation at a constant relaxation time, on HSE06's bands with spin–orbit coupling, as our own script fitted them to its levels and r²SCAN's", "program": "The DFT code and BoltzTraP2 26.3.1"}, "notes": ["BoltzTraP2 interpolated the bands from 199 k-points that symmetry leaves distinct, and misses further points near the edges by about 2 meV.", "Each mass is that of one parabolic band with as many holes and the same conductivity or Seebeck coefficient.", "The values without an axis are for grains of all orientations side by side.", "While one sign of carrier conducts, the coefficient depends on how the relaxation time changes with energy, and not on its length. The second set of values has scattering in proportion to the density of states, which in doped crystals missed measurements by more, nearly always falling short, and sometimes had the wrong sign.", "Doping only moves the Fermi level in the static crystal's bands, which is crude at 10²¹ per cm³. Phonon drag and polarons are left out, and whether the crystal can be so doped or so heated isn't calculated.", "The remaining notes are on the crystal's structure and ground state.", "r²SCAN puts Cu's and Ag's filled d levels too high, so such a compound's gap is typically 0.6 to 1.1 eV too narrow, and can close."], "caution": "Some of these results are doubtful; see the notes after them.", "values": {"net_doping_per_cm3": [1e+18, 1e+19, 1e+20, 1e+21], "seebeck_coefficient_microvolt_per_K": {"300 K": [502, 313, 167, 87], "600 K": [672, 476, 290, 140], "900 K": [748, 550, 356, 176]}, "seebeck_coefficient_with_scattering_by_density_of_states_microvolt_per_K": {"300 K": [380, 192, 59, 4], "600 K": [527, 331, 151, 34], "900 K": [619, 422, 230, 77]}, "seebeck_coefficient_by_axis_microvolt_per_K": {"a": {"300 K": [520, 330, 177, 86], "600 K": [683, 486, 298, 144], "900 K": [758, 560, 364, 185]}, "b": {"300 K": [530, 338, 179, 94], "600 K": [687, 490, 301, 142], "900 K": [753, 555, 359, 175]}, "c": {"300 K": [471, 283, 146, 80], "600 K": [648, 452, 271, 133], "900 K": [733, 535, 342, 168]}}, "conductivity_over_relaxation_time_1e18_per_ohm_m_s": {"300 K": [0.035, 0.34, 3.0, 22], "600 K": [0.024, 0.24, 2.3, 18], "900 K": [0.018, 0.18, 1.7, 15]}, "conductivity_over_relaxation_time_by_axis_1e18_per_ohm_m_s": {"a": {"300 K": [0.032, 0.32, 3.0, 23], "600 K": [0.025, 0.25, 2.4, 19], "900 K": [0.019, 0.19, 1.9, 16]}, "b": {"300 K": [0.029, 0.29, 2.8, 23], "600 K": [0.024, 0.23, 2.3, 19], "900 K": [0.018, 0.18, 1.8, 15]}, "c": {"300 K": [0.045, 0.43, 3.1, 19], "600 K": [0.025, 0.24, 2.2, 16], "900 K": [0.016, 0.16, 1.6, 13]}}, "fermi_level_below_the_valence_band_top_eV": {"300 K": [-0.07, -0.01, 0.07, 0.19], "600 K": [-0.24, -0.12, 0.0, 0.16], "900 K": [-0.45, -0.27, -0.09, 0.11]}, "conductivity_mass_in_electron_masses": {"300 K": [0.79, 0.82, 0.94, 1.3], "600 K": [1.2, 1.2, 1.2, 1.6], "900 K": [1.6, 1.6, 1.6, 1.9]}, "seebeck_mass_in_electron_masses": {"300 K": [1.1, 1.1, 1.5, 3.1], "600 K": [2.0, 2.0, 2.2, 2.8], "900 K": [2.4, 2.4, 2.5, 2.6]}, "highest_power_factor_over_relaxation_time_1e10_W_per_m_K2_s": {"300 K": 16, "600 K": 35, "900 K": 46}, "doping_at_that_power_factor_per_cm3": {"300 K": 1e+21, "600 K": 9e+20, "900 K": 1e+21}, "seebeck_coefficient_at_that_power_factor_microvolt_per_K": {"300 K": 87, "600 K": 145, "900 K": 176}, "with_a_coefficient_of_at_least_100_microvolt_per_K": {"highest_power_factor_over_relaxation_time_1e10_W_per_m_K2_s": {"300 K": 15}, "doping_at_that_power_factor_per_cm3": {"300 K": 7e+20}, "seebeck_coefficient_at_that_power_factor_microvolt_per_K": {"300 K": 100}}, "gap_of_these_bands_eV": 1.83}, "structure": {"cell": {"a": 5.767, "b": 5.989, "c": 10.694}, "sites": [["Ag", "4c", 0, 0.25, 0.1056], ["Ga", "4c", 0, 0.25, 0.6229], ["Se", "4a", 0.2736, 0, 0.25], ["S", "4b", 0.25, 0.5467, 0]], "relaxed_in": "r²SCAN", "starting_structure": "a calculated one from the Open Quantum Materials Database"}, "ground_state": {"method": "r²SCAN", "program": "dft", "energy_above_hull_meV_per_atom": 4, "magnetic_order": "none"}, "notes_on_the_results": {"notes": ["The bands are r²SCAN's, corrected by a fit to HSE06's own levels at 38 k-points. Near the edges the fit misses a point that is left out of it by about 3 meV, on average.", "The bands have a gap of 1.83 eV, against a gap of 1.23 eV in r²SCAN with spin–orbit coupling.", "Within 0.3 eV of their top, the valence bands have maxima at Γ (one valley), at Γ (one valley, 0.15 eV lower) and at a point near k = (0, 0.64, 0) (2 valleys, with one spin, 0.18 eV lower). Here k is in the reciprocal axes of the conventional cell. Valleys with a barrier of under 15 meV between them count as one. Where the coupling parts the spins, a valley that is named for a point may lie beside it.", "The highest power factor is sought among the dopings of 10¹⁷ to 10²¹ per cm³ that give the coefficient the carriers' own sign, and leave the Fermi level within 0.5 eV of the gap. At 300 and 900 K it is still rising at one of those limits. At 300 K its coefficient is under 100 μV/K in size, so the carriers' own conduction of heat would leave a poor thermoelectric."], "on_the_method": {"known_error": "In our only tests with gaps over 1 eV in r²SCAN, on three oxides and TiCoSb, whose gaps reach 2.2 eV, it fell short of all 14 measured coefficients, typically by a third."}}, "run_times": {"this_property": ["r²SCAN+SOC single point with band energies, 3 runs (8 atoms, 72 k-points): from 20 s (bands at 48 k-points) to 48 s (bands at 134 k-points) on 16 vCPUs (AMD EPYC), summing to 97 s.", "r²SCAN+SOC single point with band energies, 3 runs (8 atoms, 72 k-points): from 28 s (bands at 4 k-points) to 31 s (bands at 8 k-points) on 4 vCPUs (AMD EPYC), summing to 89 s.", "Gaussian-process model of a hybrid's correction to the bands, 3 runs: 2 to 3 s each on 4 vCPUs (Intel Xeon), summing to 7 s.", "HSE06+SOC single point with band energies, 2 runs (8 atoms, 3×3×3 k-mesh, light settings): 2.5 min (bands at 12 k-points) and 3.6 min (bands at 18 k-points) on 16 vCPUs (AMD EPYC).", "BoltzTraP2, band interpolation and Boltzmann transport (8 atoms, 10 bands, 199 irreducible k-points): 20 s on 4 vCPUs (Intel Xeon).", "BoltzTraP2, band interpolation and search for valleys (8 atoms, 10 bands, 199 irreducible k-points): 16 s on 4 vCPUs (Intel Xeon).", "Together these used 2.2 vCPU-hours."]}}